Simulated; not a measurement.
{"formula": "C12H14CuN4O5", "space_group": "C2", "property": "electronic permittivity and Born charges", "method": {"name": "HSE06 perturbation theory, with the ions held, on the structure from r²SCAN+rVV10, in its magnetic order", "program": "dft", "known_error": "In our tests of HSE06 on 15 magnetic insulators, beside four in which it gave no value or didn't finish, the electronic permittivity was typically 6% from the measured one, and no crystal's mean error was much over 10%, except in two compounds of Eu, whose values were 20 and 51% too high, but no tested crystal was molecular or hydrogen-bonded or was made of layers or chains."}, "notes": ["The indices and the reflectance, at normal incidence, hold well below the gap and above the vibrations, and the polarisability is by Clausius and Mossotti's relation. A single permittivity is a mean over directions, and the single index and the reflectance follow from the mean electronic permittivity. The principal indices are listed lowest first, and the birefringence is their spread.", "Tensors have x along a and y in the plane of a and b, and a Born tensor is that of the atom at its site's listed position, with a row for each direction of the field. An element's sites are numbered in the structure's order.", "The structure's stability wasn't tested in HSE06.", "The remaining notes are on the crystal's structure and ground state.", "r²SCAN binds monovalent Cu in oxides too weakly against divalent Cu and the metal, by about 0.1 eV for each Cu atom in our test against measurement. So it makes Cu₂O unstable against CuO and Cu, though the real one is stable.", "Without a U, the gap in r²SCAN+rVV10 of a compound with moments on an open d shell can be several times too narrow.", "r²SCAN+rVV10 can choose the wrong magnetic order, or give one to a crystal that really has none."], "values": {"electronic_permittivity": 2.81, "refractive_index": 1.68, "principal_refractive_indices": [1.585, 1.651, 1.787], "birefringence": 0.201, "reflectance_below_the_gap": 0.064, "electronic_polarisability_Å3_per_formula_unit": 29.5, "electronic_permittivity_tensor": [[3.04, 0, 0.28], [0, 2.73, 0], [0.28, 0, 2.67]], "born_charges_e": [{"site": "Cu", "mean": 2.11, "tensor": [[2.61, 0, 0.24], [0, 1.41, 0], [0.22, 0, 2.31]]}, {"site": "C1", "mean": 1.56, "tensor": [[0.78, -0.69, -0.32], [-0.64, 2.5, -0.35], [-0.15, -0.9, 1.4]]}, {"site": "C2", "mean": 0.37, "tensor": [[0.66, -0.56, 0.04], [-0.25, 0.39, 0.09], [0.25, -0.06, 0.07]]}, {"site": "C3", "mean": 0.41, "tensor": [[0.6, 0.3, 0.5], [-0.05, 0.31, 0.15], [0.27, 0.35, 0.32]]}, {"site": "C4", "mean": 1.04, "tensor": [[2.2, 0.33, 0.8], [0.36, 0.33, 0.13], [0.87, 0.14, 0.58]]}, {"site": "C5", "mean": -0.46, "tensor": [[-0.87, -0.55, 0], [-0.18, -0.29, -0.09], [-0.16, -0.28, -0.23]]}, {"site": "C6", "mean": -0.44, "tensor": [[-0.76, -0.35, -0.48], [-0.04, -0.07, 0.12], [-0.28, -0.07, -0.47]]}, {"site": "O1", "mean": -1.19, "tensor": [[-1.08, 0, 0.02], [0, -1.4, 0], [-0.08, 0, -1.11]]}, {"site": "O2", "mean": -1.49, "tensor": [[-1.0, -0.39, 0.15], [-0.25, -1.74, -0.72], [0.19, -0.67, -1.73]]}, {"site": "O3", "mean": -1.46, "tensor": [[-1.1, 0.62, 0.17], [0.62, -1.98, -0.33], [-0.04, 0.1, -1.3]]}, {"site": "N1", "mean": -1.28, "tensor": [[-2.14, -0.2, -0.57], [-0.19, -0.76, -0.19], [-0.62, -0.16, -0.95]]}, {"site": "N2", "mean": -0.87, "tensor": [[-1.19, 0.12, -0.4], [0.14, -0.8, -0.2], [-0.35, -0.18, -0.63]]}, {"site": "H1", "mean": 0.62, "tensor": [[0.5, -0.07, -0.07], [-0.09, 0.62, 0.4], [0.02, 0.31, 0.73]]}, {"site": "H2", "mean": 0.58, "tensor": [[0.5, -0.49, 0.33], [-0.31, 0.58, -0.26], [0.17, -0.3, 0.65]]}, {"site": "H3", "mean": 0.54, "tensor": [[0.67, 0.5, -0.14], [0.38, 0.64, 0.03], [-0.04, 0.11, 0.3]]}, {"site": "H4", "mean": 0.13, "tensor": [[0.17, -0.03, -0.03], [-0.03, 0.1, -0.06], [-0.02, -0.05, 0.13]]}, {"site": "H5", "mean": 0.13, "tensor": [[0.13, 0.02, 0.03], [0.06, 0.06, -0.03], [0.02, -0.03, 0.2]]}, {"site": "H6", "mean": 0.08, "tensor": [[0.06, 0.03, -0.06], [0.04, 0.04, 0.07], [-0.1, 0.05, 0.15]]}, {"site": "H7", "mean": 0.09, "tensor": [[0.03, -0.03, -0.08], [-0.06, 0.06, 0.02], [-0.08, -0.01, 0.18]]}]}, "structure": {"cell": {"a": 16.596, "b": 6.108, "c": 6.791, "beta": 107.47}, "sites": [["Cu", "2a", 0, 0.0114, 0], ["C", "4c", 0.0052, 0.8362, 0.3897], ["C", "4c", 0.1588, 0.7835, 0.0741], ["C", "4c", 0.1732, 0.1149, 0.2432], ["C", "4c", 0.2029, 0.3912, 0.7129], ["C", "4c", 0.2416, 0.5832, 0.6679], ["C", "4c", 0.2432, 0.7377, 0.156], ["O", "2a", 0, 0.3767, 0], ["O", "4c", 0.0122, 0.012, 0.7129], ["O", "4c", 0.0286, 0.6616, 0.3305], ["N", "4c", 0.1197, 0.3572, 0.6368], ["N", "4c", 0.1228, 0.9699, 0.1138], ["H", "4c", 0.0082, 0.4734, 0.1185], ["H", "4c", 0.0826, 0.4661, 0.5364], ["H", "4c", 0.0916, 0.2222, 0.673], ["H", "4c", 0.1171, 0.6672, 0.972], ["H", "4c", 0.1427, 0.2625, 0.2731], ["H", "4c", 0.2042, 0.7073, 0.5667], ["H", "4c", 0.2319, 0.0846, 0.8814]], "relaxed_in": "r²SCAN+rVV10", "starting_structure": "a measured one from the Crystallography Open Database"}, "ground_state": {"method": "r²SCAN+rVV10", "program": "dft", "energy_above_hull_meV_per_atom": 169, "magnetic_order": "antiferromagnetic"}, "run_times": {"this_property": ["HSE06 single point (72 atoms, 9 k-points, spin-polarised): 80 s on 16 vCPUs (AMD EPYC).", "HSE06 DFPT permittivity and Born charges with their ground state (72 atoms, 9 k-points, further k-points of its own for the field's response, spin-polarised): 5.2 min on 32 vCPUs (AMD EPYC).", "Together these used 3.1 vCPU-hours."]}}